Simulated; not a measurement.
{"formula": "Cu(BF4)2", "space_group": "C2/m", "property": "Bader charges", "method": {"name": "r²SCAN+U+rVV10 (U = 3 eV on Cu), with Bader's analysis of the density", "program": "our DFT code", "known_error": "In our tests on over 100 crystals, our DFT code's and VASP's mean charges of an element differed by 0.01 e in the median, and by about 0.3 e at most, in perchlorates, where our DFT code's match a calculation with all the electrons."}, "notes": ["Sites are numbered by element in the order of the structure's list, and are given only where an element's atoms differ by 0.05 e or more.", "A Bader charge is not an oxidation state: in a salt it's usually smaller, and in an alloy it also counts how the atoms share the space.", "Our own script averages the atoms' charges, and gives any maximum of the density on a bond between two like atoms of a non-metal or metalloid to those atoms.", "The remaining notes are on the crystal's structure and ground state.", "In our tests on five chlorides and bromides, the gap in r²SCAN with a U was up to 1.5 eV too narrow. We have tested no fluoride, whose gap may be several eV too narrow.", "r²SCAN+U+rVV10 can choose the wrong magnetic order, or give one to a crystal that really has none."], "caution": "The crystal's structure or ground state is in some doubt; see the notes after the results.", "values": {"mean_charges_e": {"Cu": 1.48, "B": 2.51, "F": -0.81}, "charges_of_unlike_sites_e": {"F1": -0.85, "F2": -0.84, "F3": -0.78}, "mean_basin_volumes_Å3": {"Cu": 9.5, "B": 1.0, "F": 14.0}}, "structure": {"cell": {"a": 9.059, "b": 5.769, "c": 4.824, "beta": 97.07}, "sites": [["Cu", "2a", 0, 0, 0], ["B", "4i", 0.2004, 0, 0.6726], ["F", "4i", 0.1615, 0, 0.3863], ["F", "4i", 0.3475, 0, 0.7492], ["F", "8j", 0.1262, 0.1927, 0.7941]], "relaxed_in": "r²SCAN+U+rVV10 (U = 3 eV on Cu)", "starting_structure": "a calculated one from the Alexandria database"}, "ground_state": {"method": "r²SCAN+U+rVV10", "program": "our DFT code", "energy_above_hull_meV_per_atom": 42, "magnetic_order": "ferromagnetic", "kind_of_order_is_decided_in_this_method": false}, "notes_on_the_results": {"notes": ["The remaining notes are on the crystal's structure and ground state.", "The crystal's relaxation moved far from the starting structure.", "The magnetic order is undecided, since the lowest states are too close to rank with confidence."]}, "run_times": {"this_property": ["Our DFT code, r²SCAN+U+rVV10 single point with Bader charges (11 atoms, 320 k-points, spin-polarised): 25 s on 16 vCPUs (AMD EPYC)."]}}